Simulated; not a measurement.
{"series": "H, at the vacancy that S7 leaves in a stack of amorphous HfO₂ on monolayer MoS₂, and in stacks of the same bonding, by the sheet's metal", "what_changes": "the sheet's metal", "about": "These values are gathered from the members' own records, and the series may have further members that aren't given here. A pair of members is compared in the methods that have both. The methods disagree on it if two put it in opposite orders, each by more than any stated margin, and it's otherwise too close to tell if one is within that margin. Signs are counted likewise. A percentage is null where the mean size is within the margin. Agreement between methods doesn't show that they're right.", "quantities": [{"quantity": "the binding energy against the free atoms or radicals, in eV, with the Fermi level at mid-gap in the material that each member names", "methods_and_checks": [{"for": ["Mo: a vacancy of S, with monolayer MoS₂"], "about": "Plane-wave PAW DFT, with waves that fade out about a cutoff of 510 eV and end at 561, the one k-point (¼, ¼, ¼) and 0.01 eV of Gaussian smearing. The meta-GGA r²SCAN and the screened hybrid HSE06 each relaxed all the atoms, at a fixed lattice. In this stack r²SCAN has rVV10 and HSE06 has D3(BJ), and the others have no dispersion. In the model that corrects for periodic images, the sheet has its bulk crystal's permittivities over one layer's spacing, and a further 0.6 Å of vacuum, with smoothed edges, parts it from the insulator on each side. That width was fitted to the far atoms' potentials in 58 charged states of such stacks with glasses, and in five with h-BN. The learned potential PET-MAD proposed the forms. Each defect is in its lowest held charge, and a group such as OH is whole unless a note says otherwise. A layer's band edges are calculated apart, in the same functional on a k-mesh, and lined up by the potential at its inner atoms. They are the bulk material's, and lack a thin layer's confinement, though a monolayer's are those of the lone sheet. A crystal's have r²SCAN's shift from spin–orbit coupling, which nothing else has, and a glass's lie in the tails of its bands. Against 10 measured activation energies of H₂'s reaction with dangling bonds and of the H's loss, with zero-point terms, HSE06 was 0.35 eV off on average (16% of their size). That missed our marks, but beat predicting no change between like cases. The others' mean misses were: HISS 0.36 eV (17%), r²SCAN 0.39 eV (18%). At the Si and Ge of a channel, its barriers counted from H₂ in the gas were on average 0.33 eV too low (21%), and its energies to free an H atom 0.48 eV too high (18%). Some of the measured barriers count from H₂ dissolved in the oxide, which could move that first error by 0.1 eV (6%) either way. Those are all in Si, SiGe, SiC or SiO₂, and no other material's, passivant's or step's energy was checked. r²SCAN's anharmonic X–H stretches were on average 2.6% from 12 measured ones, some of them on free surfaces. That failed our check, as it did no better between like cases than predicting no change. Against 10 measured levels of dangling bonds at Si and SiC under SiO₂, HSE06 was 0.58 eV off on average (28% of the gap). That failed our check, as it did no better between like cases than predicting no change. On Si its +1/0 levels were on average 0.31 eV too low (28%), and its 0/−1 levels 0.13 eV too high (12%). On SiC those of a C adatom over a second-layer C, which may not be the measured centre, were 2.01 eV too high (62%). Against 46 measured levels of main-group defects in bulk crystals, placed in the middle of such stacks' channels, HSE06 gave a value for 43, and was 0.13 eV off on average (7% of the gap). That missed our marks, but beat predicting no change between like cases. Against 24 measured levels of transition metals placed likewise, HSE06 was 0.18 eV off on average (13% of the gap). That passed our check. Against 9 measured levels in insulators, which are less surely assigned, HSE06 gave a value for 7, and was 0.54 eV off on average (8% of the insulator's calculated gap), mostly too low. That missed our marks, but beat predicting no change between like cases. Against 36 measured valence offsets at insulators, HSE06 was 0.73 eV off on average (36% of their size), mostly too low. That missed our marks, but beat predicting no change between like cases. HSE06's isotropic hyperfine couplings were a median of 22% from 9 measured ones. That missed our marks, but beat predicting no change between like cases."}, {"for": ["W: a vacancy of S, with monolayer WS₂"], "about": "Plane-wave PAW DFT, with waves that fade out about a cutoff of 510 eV and end at 561, the one k-point (¼, ¼, ¼) and 0.01 eV of Gaussian smearing. The meta-GGA r²SCAN and the screened hybrid HSE06 each relaxed all the atoms, at a fixed lattice. In this stack r²SCAN has rVV10 and HSE06 has D3(BJ), and the others have no dispersion. In the model that corrects for periodic images, the sheet has its bulk crystal's permittivities over one layer's spacing, and a further 0.6 Å of vacuum, with smoothed edges, parts it from the insulator on each side. That width was fitted to the far atoms' potentials in 58 charged states of such stacks with glasses, and in five with h-BN. The learned potential PET-MAD proposed the forms. Each defect is in its lowest held charge, and a group such as OH is whole unless a note says otherwise. A layer's band edges are calculated apart, in the same functional on a k-mesh, and lined up by the potential at its inner atoms. They are the bulk material's, and lack a thin layer's confinement, though a monolayer's are those of the lone sheet. A crystal's have r²SCAN's shift from spin–orbit coupling, which nothing else has, and a glass's lie in the tails of its bands. Against 10 measured activation energies of H₂'s reaction with dangling bonds and of the H's loss, with zero-point terms, HSE06 was 0.35 eV off on average (16% of their size). That missed our marks, but beat predicting no change between like cases. The others' mean misses were: HISS 0.36 eV (17%), r²SCAN 0.39 eV (18%). At the Si and Ge of a channel, its barriers counted from H₂ in the gas were on average 0.33 eV too low (21%), and its energies to free an H atom 0.48 eV too high (18%). Some of the measured barriers count from H₂ dissolved in the oxide, which could move that first error by 0.1 eV (6%) either way. Those are all in Si, SiGe, SiC or SiO₂, and no other material's, passivant's or step's energy was checked. r²SCAN's anharmonic X–H stretches were on average 2.6% from 12 measured ones, some of them on free surfaces. That failed our check, as it did no better between like cases than predicting no change. Against 10 measured levels of dangling bonds at Si and SiC under SiO₂, HSE06 was 0.58 eV off on average (28% of the gap). That failed our check, as it did no better between like cases than predicting no change. On Si its +1/0 levels were on average 0.31 eV too low (28%), and its 0/−1 levels 0.13 eV too high (12%). On SiC those of a C adatom over a second-layer C, which may not be the measured centre, were 2.01 eV too high (62%). Against 46 measured levels of main-group defects in bulk crystals, placed in the middle of such stacks' channels, HSE06 gave a value for 43, and was 0.13 eV off on average (7% of the gap). That missed our marks, but beat predicting no change between like cases. Against 24 measured levels of transition metals placed likewise, HSE06 was 0.18 eV off on average (13% of the gap). That passed our check. Against 9 measured levels in insulators, which are less surely assigned, HSE06 gave a value for 7, and was 0.54 eV off on average (8% of the insulator's calculated gap), mostly too low. That missed our marks, but beat predicting no change between like cases. Against 36 measured valence offsets at insulators, HSE06 was 0.73 eV off on average (36% of their size), mostly too low. That missed our marks, but beat predicting no change between like cases. HSE06's isotropic hyperfine couplings were a median of 22% from 9 measured ones. That missed our marks, but beat predicting no change between like cases."}], "members": [{"member": "Mo: a vacancy of S, with monolayer MoS₂", "note": "At mid-gap HSE06 has the charge 0 when bare, and +1 with the passivant. In HSE06's charge +1 the passivant has left the vacancy's neighbours, and bonds only to O160. That charge's energies and levels are those of the open vacancy with the passivant beside it. In HSE06's charge 0 the passivant has left the vacancy's neighbours, and bonds only to O160. That charge's energies and levels are those of the open vacancy with the passivant beside it. Bare: In r²SCAN charge −1 lies 0.10 eV lower, by its relaxation alone, once the defect has moved to a site nearby, which isn't counted here.", "HSE06": 3.89, "HISS": 4.03, "r²SCAN": 3.64}, {"member": "W: a vacancy of S, with monolayer WS₂", "note": "At mid-gap HSE06 has the charge 0 when bare, and +1 with the passivant. In HSE06's charge +1 the passivant has left the vacancy's neighbours, and bonds only to O160. That charge's energies and levels are those of the open vacancy with the passivant beside it. In HSE06's charge 0 the passivant has left the vacancy's neighbours, and bonds only to O160. That charge's energies and levels are those of the open vacancy with the passivant beside it.", "HSE06": 3.49, "HISS": 3.55, "r²SCAN": 3.29}], "agreement": {"margin": 0.05, "all methods": {"on_each_member's_sign": {"agree": 2, "disagree": 0}, "on_each_pair's_order": {"agree": 1, "disagree": 0}}, "HISS against HSE06": {"on_each_member's_sign": {"agree": 2, "disagree": 0}, "on_each_pair's_order": {"agree": 1, "disagree": 0}, "mean_difference": 0.1, "mean_absolute_difference_as_percent_of_the_mean_size": 2.7, "mean_absolute_difference_in_changes_between_members_as_percent_of_their_mean_size": 20.0}, "r²SCAN against HSE06": {"on_each_member's_sign": {"agree": 2, "disagree": 0}, "on_each_pair's_order": {"agree": 1, "disagree": 0}, "mean_difference": -0.225, "mean_absolute_difference_as_percent_of_the_mean_size": 6.1, "mean_absolute_difference_in_changes_between_members_as_percent_of_their_mean_size": 12.5}}}, {"quantity": "the energy that passivation takes up, in eV, with atoms exchanged with their elements and the Fermi level at mid-gap in the material that each member names", "methods_and_checks": [{"for": ["Mo: a vacancy of S, with monolayer MoS₂"], "about": "Plane-wave PAW DFT, with waves that fade out about a cutoff of 510 eV and end at 561, the one k-point (¼, ¼, ¼) and 0.01 eV of Gaussian smearing. The meta-GGA r²SCAN and the screened hybrid HSE06 each relaxed all the atoms, at a fixed lattice. In this stack r²SCAN has rVV10 and HSE06 has D3(BJ), and the others have no dispersion. In the model that corrects for periodic images, the sheet has its bulk crystal's permittivities over one layer's spacing, and a further 0.6 Å of vacuum, with smoothed edges, parts it from the insulator on each side. That width was fitted to the far atoms' potentials in 58 charged states of such stacks with glasses, and in five with h-BN. The learned potential PET-MAD proposed the forms. Each defect is in its lowest held charge, and a group such as OH is whole unless a note says otherwise. A layer's band edges are calculated apart, in the same functional on a k-mesh, and lined up by the potential at its inner atoms. They are the bulk material's, and lack a thin layer's confinement, though a monolayer's are those of the lone sheet. A crystal's have r²SCAN's shift from spin–orbit coupling, which nothing else has, and a glass's lie in the tails of its bands. Against 10 measured activation energies of H₂'s reaction with dangling bonds and of the H's loss, with zero-point terms, HSE06 was 0.35 eV off on average (16% of their size). That missed our marks, but beat predicting no change between like cases. The others' mean misses were: HISS 0.36 eV (17%), r²SCAN 0.39 eV (18%). At the Si and Ge of a channel, its barriers counted from H₂ in the gas were on average 0.33 eV too low (21%), and its energies to free an H atom 0.48 eV too high (18%). Some of the measured barriers count from H₂ dissolved in the oxide, which could move that first error by 0.1 eV (6%) either way. Those are all in Si, SiGe, SiC or SiO₂, and no other material's, passivant's or step's energy was checked. r²SCAN's anharmonic X–H stretches were on average 2.6% from 12 measured ones, some of them on free surfaces. That failed our check, as it did no better between like cases than predicting no change. Against 10 measured levels of dangling bonds at Si and SiC under SiO₂, HSE06 was 0.58 eV off on average (28% of the gap). That failed our check, as it did no better between like cases than predicting no change. On Si its +1/0 levels were on average 0.31 eV too low (28%), and its 0/−1 levels 0.13 eV too high (12%). On SiC those of a C adatom over a second-layer C, which may not be the measured centre, were 2.01 eV too high (62%). Against 46 measured levels of main-group defects in bulk crystals, placed in the middle of such stacks' channels, HSE06 gave a value for 43, and was 0.13 eV off on average (7% of the gap). That missed our marks, but beat predicting no change between like cases. Against 24 measured levels of transition metals placed likewise, HSE06 was 0.18 eV off on average (13% of the gap). That passed our check. Against 9 measured levels in insulators, which are less surely assigned, HSE06 gave a value for 7, and was 0.54 eV off on average (8% of the insulator's calculated gap), mostly too low. That missed our marks, but beat predicting no change between like cases. Against 36 measured valence offsets at insulators, HSE06 was 0.73 eV off on average (36% of their size), mostly too low. That missed our marks, but beat predicting no change between like cases. HSE06's isotropic hyperfine couplings were a median of 22% from 9 measured ones. That missed our marks, but beat predicting no change between like cases."}, {"for": ["W: a vacancy of S, with monolayer WS₂"], "about": "Plane-wave PAW DFT, with waves that fade out about a cutoff of 510 eV and end at 561, the one k-point (¼, ¼, ¼) and 0.01 eV of Gaussian smearing. The meta-GGA r²SCAN and the screened hybrid HSE06 each relaxed all the atoms, at a fixed lattice. In this stack r²SCAN has rVV10 and HSE06 has D3(BJ), and the others have no dispersion. In the model that corrects for periodic images, the sheet has its bulk crystal's permittivities over one layer's spacing, and a further 0.6 Å of vacuum, with smoothed edges, parts it from the insulator on each side. That width was fitted to the far atoms' potentials in 58 charged states of such stacks with glasses, and in five with h-BN. The learned potential PET-MAD proposed the forms. Each defect is in its lowest held charge, and a group such as OH is whole unless a note says otherwise. A layer's band edges are calculated apart, in the same functional on a k-mesh, and lined up by the potential at its inner atoms. They are the bulk material's, and lack a thin layer's confinement, though a monolayer's are those of the lone sheet. A crystal's have r²SCAN's shift from spin–orbit coupling, which nothing else has, and a glass's lie in the tails of its bands. Against 10 measured activation energies of H₂'s reaction with dangling bonds and of the H's loss, with zero-point terms, HSE06 was 0.35 eV off on average (16% of their size). That missed our marks, but beat predicting no change between like cases. The others' mean misses were: HISS 0.36 eV (17%), r²SCAN 0.39 eV (18%). At the Si and Ge of a channel, its barriers counted from H₂ in the gas were on average 0.33 eV too low (21%), and its energies to free an H atom 0.48 eV too high (18%). Some of the measured barriers count from H₂ dissolved in the oxide, which could move that first error by 0.1 eV (6%) either way. Those are all in Si, SiGe, SiC or SiO₂, and no other material's, passivant's or step's energy was checked. r²SCAN's anharmonic X–H stretches were on average 2.6% from 12 measured ones, some of them on free surfaces. That failed our check, as it did no better between like cases than predicting no change. Against 10 measured levels of dangling bonds at Si and SiC under SiO₂, HSE06 was 0.58 eV off on average (28% of the gap). That failed our check, as it did no better between like cases than predicting no change. On Si its +1/0 levels were on average 0.31 eV too low (28%), and its 0/−1 levels 0.13 eV too high (12%). On SiC those of a C adatom over a second-layer C, which may not be the measured centre, were 2.01 eV too high (62%). Against 46 measured levels of main-group defects in bulk crystals, placed in the middle of such stacks' channels, HSE06 gave a value for 43, and was 0.13 eV off on average (7% of the gap). That missed our marks, but beat predicting no change between like cases. Against 24 measured levels of transition metals placed likewise, HSE06 was 0.18 eV off on average (13% of the gap). That passed our check. Against 9 measured levels in insulators, which are less surely assigned, HSE06 gave a value for 7, and was 0.54 eV off on average (8% of the insulator's calculated gap), mostly too low. That missed our marks, but beat predicting no change between like cases. Against 36 measured valence offsets at insulators, HSE06 was 0.73 eV off on average (36% of their size), mostly too low. That missed our marks, but beat predicting no change between like cases. HSE06's isotropic hyperfine couplings were a median of 22% from 9 measured ones. That missed our marks, but beat predicting no change between like cases."}], "members": [{"member": "Mo: a vacancy of S, with monolayer MoS₂", "note": "At mid-gap HSE06 has the charge 0 when bare, and +1 with the passivant. In HSE06's charge +1 the passivant has left the vacancy's neighbours, and bonds only to O160. That charge's energies and levels are those of the open vacancy with the passivant beside it. In HSE06's charge 0 the passivant has left the vacancy's neighbours, and bonds only to O160. That charge's energies and levels are those of the open vacancy with the passivant beside it. Bare: In r²SCAN charge −1 lies 0.10 eV lower, by its relaxation alone, once the defect has moved to a site nearby, which isn't counted here.", "HSE06": -1.62, "HISS": -1.77, "r²SCAN": -1.3}, {"member": "W: a vacancy of S, with monolayer WS₂", "note": "At mid-gap HSE06 has the charge 0 when bare, and +1 with the passivant. In HSE06's charge +1 the passivant has left the vacancy's neighbours, and bonds only to O160. That charge's energies and levels are those of the open vacancy with the passivant beside it. In HSE06's charge 0 the passivant has left the vacancy's neighbours, and bonds only to O160. That charge's energies and levels are those of the open vacancy with the passivant beside it.", "HSE06": -1.22, "HISS": -1.28, "r²SCAN": -0.96}], "agreement": {"margin": 0.05, "all methods": {"on_each_member's_sign": {"agree": 2, "disagree": 0}, "on_each_pair's_order": {"agree": 1, "disagree": 0}}, "HISS against HSE06": {"on_each_member's_sign": {"agree": 2, "disagree": 0}, "on_each_pair's_order": {"agree": 1, "disagree": 0}, "mean_difference": -0.105, "mean_absolute_difference_as_percent_of_the_mean_size": 7.4, "mean_absolute_difference_in_changes_between_members_as_percent_of_their_mean_size": 22.5}, "r²SCAN against HSE06": {"on_each_member's_sign": {"agree": 2, "disagree": 0}, "on_each_pair's_order": {"agree": 1, "disagree": 0}, "mean_difference": 0.29, "mean_absolute_difference_as_percent_of_the_mean_size": 20.4, "mean_absolute_difference_in_changes_between_members_as_percent_of_their_mean_size": 15.0}}}, {"quantity": "the level +1/0 with the passivant, in eV over the valence edge of the material that each member names", "methods_and_checks": [{"for": ["Mo: a vacancy of S, with monolayer MoS₂"], "about": "Plane-wave PAW DFT, with waves that fade out about a cutoff of 510 eV and end at 561, the one k-point (¼, ¼, ¼) and 0.01 eV of Gaussian smearing. The meta-GGA r²SCAN and the screened hybrid HSE06 each relaxed all the atoms, at a fixed lattice. In this stack r²SCAN has rVV10 and HSE06 has D3(BJ), and the others have no dispersion. In the model that corrects for periodic images, the sheet has its bulk crystal's permittivities over one layer's spacing, and a further 0.6 Å of vacuum, with smoothed edges, parts it from the insulator on each side. That width was fitted to the far atoms' potentials in 58 charged states of such stacks with glasses, and in five with h-BN. The learned potential PET-MAD proposed the forms. Each defect is in its lowest held charge, and a group such as OH is whole unless a note says otherwise. A layer's band edges are calculated apart, in the same functional on a k-mesh, and lined up by the potential at its inner atoms. They are the bulk material's, and lack a thin layer's confinement, though a monolayer's are those of the lone sheet. A crystal's have r²SCAN's shift from spin–orbit coupling, which nothing else has, and a glass's lie in the tails of its bands. Against 10 measured activation energies of H₂'s reaction with dangling bonds and of the H's loss, with zero-point terms, HSE06 was 0.35 eV off on average (16% of their size). That missed our marks, but beat predicting no change between like cases. The others' mean misses were: HISS 0.36 eV (17%), r²SCAN 0.39 eV (18%). At the Si and Ge of a channel, its barriers counted from H₂ in the gas were on average 0.33 eV too low (21%), and its energies to free an H atom 0.48 eV too high (18%). Some of the measured barriers count from H₂ dissolved in the oxide, which could move that first error by 0.1 eV (6%) either way. Those are all in Si, SiGe, SiC or SiO₂, and no other material's, passivant's or step's energy was checked. r²SCAN's anharmonic X–H stretches were on average 2.6% from 12 measured ones, some of them on free surfaces. That failed our check, as it did no better between like cases than predicting no change. Against 10 measured levels of dangling bonds at Si and SiC under SiO₂, HSE06 was 0.58 eV off on average (28% of the gap). That failed our check, as it did no better between like cases than predicting no change. On Si its +1/0 levels were on average 0.31 eV too low (28%), and its 0/−1 levels 0.13 eV too high (12%). On SiC those of a C adatom over a second-layer C, which may not be the measured centre, were 2.01 eV too high (62%). Against 46 measured levels of main-group defects in bulk crystals, placed in the middle of such stacks' channels, HSE06 gave a value for 43, and was 0.13 eV off on average (7% of the gap). That missed our marks, but beat predicting no change between like cases. Against 24 measured levels of transition metals placed likewise, HSE06 was 0.18 eV off on average (13% of the gap). That passed our check. Against 9 measured levels in insulators, which are less surely assigned, HSE06 gave a value for 7, and was 0.54 eV off on average (8% of the insulator's calculated gap), mostly too low. That missed our marks, but beat predicting no change between like cases. Against 36 measured valence offsets at insulators, HSE06 was 0.73 eV off on average (36% of their size), mostly too low. That missed our marks, but beat predicting no change between like cases. HSE06's isotropic hyperfine couplings were a median of 22% from 9 measured ones. That missed our marks, but beat predicting no change between like cases."}, {"for": ["W: a vacancy of S, with monolayer WS₂"], "about": "Plane-wave PAW DFT, with waves that fade out about a cutoff of 510 eV and end at 561, the one k-point (¼, ¼, ¼) and 0.01 eV of Gaussian smearing. The meta-GGA r²SCAN and the screened hybrid HSE06 each relaxed all the atoms, at a fixed lattice. In this stack r²SCAN has rVV10 and HSE06 has D3(BJ), and the others have no dispersion. In the model that corrects for periodic images, the sheet has its bulk crystal's permittivities over one layer's spacing, and a further 0.6 Å of vacuum, with smoothed edges, parts it from the insulator on each side. That width was fitted to the far atoms' potentials in 58 charged states of such stacks with glasses, and in five with h-BN. The learned potential PET-MAD proposed the forms. Each defect is in its lowest held charge, and a group such as OH is whole unless a note says otherwise. A layer's band edges are calculated apart, in the same functional on a k-mesh, and lined up by the potential at its inner atoms. They are the bulk material's, and lack a thin layer's confinement, though a monolayer's are those of the lone sheet. A crystal's have r²SCAN's shift from spin–orbit coupling, which nothing else has, and a glass's lie in the tails of its bands. Against 10 measured activation energies of H₂'s reaction with dangling bonds and of the H's loss, with zero-point terms, HSE06 was 0.35 eV off on average (16% of their size). That missed our marks, but beat predicting no change between like cases. The others' mean misses were: HISS 0.36 eV (17%), r²SCAN 0.39 eV (18%). At the Si and Ge of a channel, its barriers counted from H₂ in the gas were on average 0.33 eV too low (21%), and its energies to free an H atom 0.48 eV too high (18%). Some of the measured barriers count from H₂ dissolved in the oxide, which could move that first error by 0.1 eV (6%) either way. Those are all in Si, SiGe, SiC or SiO₂, and no other material's, passivant's or step's energy was checked. r²SCAN's anharmonic X–H stretches were on average 2.6% from 12 measured ones, some of them on free surfaces. That failed our check, as it did no better between like cases than predicting no change. Against 10 measured levels of dangling bonds at Si and SiC under SiO₂, HSE06 was 0.58 eV off on average (28% of the gap). That failed our check, as it did no better between like cases than predicting no change. On Si its +1/0 levels were on average 0.31 eV too low (28%), and its 0/−1 levels 0.13 eV too high (12%). On SiC those of a C adatom over a second-layer C, which may not be the measured centre, were 2.01 eV too high (62%). Against 46 measured levels of main-group defects in bulk crystals, placed in the middle of such stacks' channels, HSE06 gave a value for 43, and was 0.13 eV off on average (7% of the gap). That missed our marks, but beat predicting no change between like cases. Against 24 measured levels of transition metals placed likewise, HSE06 was 0.18 eV off on average (13% of the gap). That passed our check. Against 9 measured levels in insulators, which are less surely assigned, HSE06 gave a value for 7, and was 0.54 eV off on average (8% of the insulator's calculated gap), mostly too low. That missed our marks, but beat predicting no change between like cases. Against 36 measured valence offsets at insulators, HSE06 was 0.73 eV off on average (36% of their size), mostly too low. That missed our marks, but beat predicting no change between like cases. HSE06's isotropic hyperfine couplings were a median of 22% from 9 measured ones. That missed our marks, but beat predicting no change between like cases."}], "members": [{"member": "Mo: a vacancy of S, with monolayer MoS₂", "note": "In HSE06's charge +1 the passivant has left the vacancy's neighbours, and bonds only to O160. That charge's energies and levels are those of the open vacancy with the passivant beside it. In HSE06's charge 0 the passivant has left the vacancy's neighbours, and bonds only to O160. That charge's energies and levels are those of the open vacancy with the passivant beside it. Bare: In r²SCAN charge −1 lies 0.10 eV lower, by its relaxation alone, once the defect has moved to a site nearby, which isn't counted here.", "HSE06": 1.28, "HISS": 1.03, "TASK": 1.29, "r²SCAN": 1.16}, {"member": "W: a vacancy of S, with monolayer WS₂", "note": "In HSE06's charge +1 the passivant has left the vacancy's neighbours, and bonds only to O160. That charge's energies and levels are those of the open vacancy with the passivant beside it. In HSE06's charge 0 the passivant has left the vacancy's neighbours, and bonds only to O160. That charge's energies and levels are those of the open vacancy with the passivant beside it.", "HSE06": 1.37, "HISS": 1.31, "TASK": 1.34, "r²SCAN": 1.19}], "agreement": {"margin": 0.05, "HISS against HSE06": {"on_each_member's_sign": {"agree": 2, "disagree": 0}, "on_each_pair's_order": {"agree": 1, "disagree": 0}, "mean_difference": -0.155, "mean_absolute_difference_as_percent_of_the_mean_size": 11.7, "mean_absolute_difference_in_changes_between_members_as_percent_of_their_mean_size": 211.1}, "TASK against HSE06": {"on_each_member's_sign": {"agree": 2, "disagree": 0}, "on_each_pair's_order": {"agree": 0, "disagree": 0, "too_close_to_tell": 1}, "mean_difference": -0.01, "mean_absolute_difference_as_percent_of_the_mean_size": 1.5, "mean_absolute_difference_in_changes_between_members_as_percent_of_their_mean_size": 44.4}, "r²SCAN against HSE06": {"on_each_member's_sign": {"agree": 2, "disagree": 0}, "on_each_pair's_order": {"agree": 0, "disagree": 0, "too_close_to_tell": 1}, "mean_difference": -0.15, "mean_absolute_difference_as_percent_of_the_mean_size": 11.3, "mean_absolute_difference_in_changes_between_members_as_percent_of_their_mean_size": 66.7}}}, {"quantity": "the level 0/−1 with the passivant, in eV over the valence edge of the material that each member names", "methods_and_checks": [{"for": ["Mo: a vacancy of S, with monolayer MoS₂"], "about": "Plane-wave PAW DFT, with waves that fade out about a cutoff of 510 eV and end at 561, the one k-point (¼, ¼, ¼) and 0.01 eV of Gaussian smearing. The meta-GGA r²SCAN and the screened hybrid HSE06 each relaxed all the atoms, at a fixed lattice. In this stack r²SCAN has rVV10 and HSE06 has D3(BJ), and the others have no dispersion. In the model that corrects for periodic images, the sheet has its bulk crystal's permittivities over one layer's spacing, and a further 0.6 Å of vacuum, with smoothed edges, parts it from the insulator on each side. That width was fitted to the far atoms' potentials in 58 charged states of such stacks with glasses, and in five with h-BN. The learned potential PET-MAD proposed the forms. Each defect is in its lowest held charge, and a group such as OH is whole unless a note says otherwise. A layer's band edges are calculated apart, in the same functional on a k-mesh, and lined up by the potential at its inner atoms. They are the bulk material's, and lack a thin layer's confinement, though a monolayer's are those of the lone sheet. A crystal's have r²SCAN's shift from spin–orbit coupling, which nothing else has, and a glass's lie in the tails of its bands. Against 10 measured activation energies of H₂'s reaction with dangling bonds and of the H's loss, with zero-point terms, HSE06 was 0.35 eV off on average (16% of their size). That missed our marks, but beat predicting no change between like cases. The others' mean misses were: HISS 0.36 eV (17%), r²SCAN 0.39 eV (18%). At the Si and Ge of a channel, its barriers counted from H₂ in the gas were on average 0.33 eV too low (21%), and its energies to free an H atom 0.48 eV too high (18%). Some of the measured barriers count from H₂ dissolved in the oxide, which could move that first error by 0.1 eV (6%) either way. Those are all in Si, SiGe, SiC or SiO₂, and no other material's, passivant's or step's energy was checked. r²SCAN's anharmonic X–H stretches were on average 2.6% from 12 measured ones, some of them on free surfaces. That failed our check, as it did no better between like cases than predicting no change. Against 10 measured levels of dangling bonds at Si and SiC under SiO₂, HSE06 was 0.58 eV off on average (28% of the gap). That failed our check, as it did no better between like cases than predicting no change. On Si its +1/0 levels were on average 0.31 eV too low (28%), and its 0/−1 levels 0.13 eV too high (12%). On SiC those of a C adatom over a second-layer C, which may not be the measured centre, were 2.01 eV too high (62%). Against 46 measured levels of main-group defects in bulk crystals, placed in the middle of such stacks' channels, HSE06 gave a value for 43, and was 0.13 eV off on average (7% of the gap). That missed our marks, but beat predicting no change between like cases. Against 24 measured levels of transition metals placed likewise, HSE06 was 0.18 eV off on average (13% of the gap). That passed our check. Against 9 measured levels in insulators, which are less surely assigned, HSE06 gave a value for 7, and was 0.54 eV off on average (8% of the insulator's calculated gap), mostly too low. That missed our marks, but beat predicting no change between like cases. Against 36 measured valence offsets at insulators, HSE06 was 0.73 eV off on average (36% of their size), mostly too low. That missed our marks, but beat predicting no change between like cases. HSE06's isotropic hyperfine couplings were a median of 22% from 9 measured ones. That missed our marks, but beat predicting no change between like cases."}, {"for": ["W: a vacancy of S, with monolayer WS₂"], "about": "Plane-wave PAW DFT, with waves that fade out about a cutoff of 510 eV and end at 561, the one k-point (¼, ¼, ¼) and 0.01 eV of Gaussian smearing. The meta-GGA r²SCAN and the screened hybrid HSE06 each relaxed all the atoms, at a fixed lattice. In this stack r²SCAN has rVV10 and HSE06 has D3(BJ), and the others have no dispersion. In the model that corrects for periodic images, the sheet has its bulk crystal's permittivities over one layer's spacing, and a further 0.6 Å of vacuum, with smoothed edges, parts it from the insulator on each side. That width was fitted to the far atoms' potentials in 58 charged states of such stacks with glasses, and in five with h-BN. The learned potential PET-MAD proposed the forms. Each defect is in its lowest held charge, and a group such as OH is whole unless a note says otherwise. A layer's band edges are calculated apart, in the same functional on a k-mesh, and lined up by the potential at its inner atoms. They are the bulk material's, and lack a thin layer's confinement, though a monolayer's are those of the lone sheet. A crystal's have r²SCAN's shift from spin–orbit coupling, which nothing else has, and a glass's lie in the tails of its bands. Against 10 measured activation energies of H₂'s reaction with dangling bonds and of the H's loss, with zero-point terms, HSE06 was 0.35 eV off on average (16% of their size). That missed our marks, but beat predicting no change between like cases. The others' mean misses were: HISS 0.36 eV (17%), r²SCAN 0.39 eV (18%). At the Si and Ge of a channel, its barriers counted from H₂ in the gas were on average 0.33 eV too low (21%), and its energies to free an H atom 0.48 eV too high (18%). Some of the measured barriers count from H₂ dissolved in the oxide, which could move that first error by 0.1 eV (6%) either way. Those are all in Si, SiGe, SiC or SiO₂, and no other material's, passivant's or step's energy was checked. r²SCAN's anharmonic X–H stretches were on average 2.6% from 12 measured ones, some of them on free surfaces. That failed our check, as it did no better between like cases than predicting no change. Against 10 measured levels of dangling bonds at Si and SiC under SiO₂, HSE06 was 0.58 eV off on average (28% of the gap). That failed our check, as it did no better between like cases than predicting no change. On Si its +1/0 levels were on average 0.31 eV too low (28%), and its 0/−1 levels 0.13 eV too high (12%). On SiC those of a C adatom over a second-layer C, which may not be the measured centre, were 2.01 eV too high (62%). Against 46 measured levels of main-group defects in bulk crystals, placed in the middle of such stacks' channels, HSE06 gave a value for 43, and was 0.13 eV off on average (7% of the gap). That missed our marks, but beat predicting no change between like cases. Against 24 measured levels of transition metals placed likewise, HSE06 was 0.18 eV off on average (13% of the gap). That passed our check. Against 9 measured levels in insulators, which are less surely assigned, HSE06 gave a value for 7, and was 0.54 eV off on average (8% of the insulator's calculated gap), mostly too low. That missed our marks, but beat predicting no change between like cases. Against 36 measured valence offsets at insulators, HSE06 was 0.73 eV off on average (36% of their size), mostly too low. That missed our marks, but beat predicting no change between like cases. HSE06's isotropic hyperfine couplings were a median of 22% from 9 measured ones. That missed our marks, but beat predicting no change between like cases."}], "members": [{"member": "Mo: a vacancy of S, with monolayer MoS₂", "note": "In HSE06's charge +1 the passivant has left the vacancy's neighbours, and bonds only to O160. That charge's energies and levels are those of the open vacancy with the passivant beside it. In HSE06's charge 0 the passivant has left the vacancy's neighbours, and bonds only to O160. That charge's energies and levels are those of the open vacancy with the passivant beside it. Bare: In r²SCAN charge −1 lies 0.10 eV lower, by its relaxation alone, once the defect has moved to a site nearby, which isn't counted here.", "HSE06": 2.21, "HISS": 2.4, "TASK": 1.89, "r²SCAN": 1.83}, {"member": "W: a vacancy of S, with monolayer WS₂", "note": "In HSE06's charge +1 the passivant has left the vacancy's neighbours, and bonds only to O160. That charge's energies and levels are those of the open vacancy with the passivant beside it. In HSE06's charge 0 the passivant has left the vacancy's neighbours, and bonds only to O160. That charge's energies and levels are those of the open vacancy with the passivant beside it.", "HSE06": 1.96, "HISS": 2.12, "TASK": 1.67, "r²SCAN": 1.64}], "agreement": {"margin": 0.05, "HISS against HSE06": {"on_each_member's_sign": {"agree": 2, "disagree": 0}, "on_each_pair's_order": {"agree": 1, "disagree": 0}, "mean_difference": 0.175, "mean_absolute_difference_as_percent_of_the_mean_size": 8.4, "mean_absolute_difference_in_changes_between_members_as_percent_of_their_mean_size": 12.0}, "TASK against HSE06": {"on_each_member's_sign": {"agree": 2, "disagree": 0}, "on_each_pair's_order": {"agree": 1, "disagree": 0}, "mean_difference": -0.305, "mean_absolute_difference_as_percent_of_the_mean_size": 14.6, "mean_absolute_difference_in_changes_between_members_as_percent_of_their_mean_size": 12.0}, "r²SCAN against HSE06": {"on_each_member's_sign": {"agree": 2, "disagree": 0}, "on_each_pair's_order": {"agree": 1, "disagree": 0}, "mean_difference": -0.35, "mean_absolute_difference_as_percent_of_the_mean_size": 16.8, "mean_absolute_difference_in_changes_between_members_as_percent_of_their_mean_size": 24.0}}}, {"quantity": "the level −1/−2 with the passivant, in eV over the valence edge of the material that each member names", "methods_and_checks": [{"for": ["Mo: a vacancy of S, with monolayer MoS₂"], "about": "Plane-wave PAW DFT, with waves that fade out about a cutoff of 510 eV and end at 561, the one k-point (¼, ¼, ¼) and 0.01 eV of Gaussian smearing. The meta-GGA r²SCAN and the screened hybrid HSE06 each relaxed all the atoms, at a fixed lattice. In this stack r²SCAN has rVV10 and HSE06 has D3(BJ), and the others have no dispersion. In the model that corrects for periodic images, the sheet has its bulk crystal's permittivities over one layer's spacing, and a further 0.6 Å of vacuum, with smoothed edges, parts it from the insulator on each side. That width was fitted to the far atoms' potentials in 58 charged states of such stacks with glasses, and in five with h-BN. The learned potential PET-MAD proposed the forms. Each defect is in its lowest held charge, and a group such as OH is whole unless a note says otherwise. A layer's band edges are calculated apart, in the same functional on a k-mesh, and lined up by the potential at its inner atoms. They are the bulk material's, and lack a thin layer's confinement, though a monolayer's are those of the lone sheet. A crystal's have r²SCAN's shift from spin–orbit coupling, which nothing else has, and a glass's lie in the tails of its bands. Against 10 measured activation energies of H₂'s reaction with dangling bonds and of the H's loss, with zero-point terms, HSE06 was 0.35 eV off on average (16% of their size). That missed our marks, but beat predicting no change between like cases. The others' mean misses were: HISS 0.36 eV (17%), r²SCAN 0.39 eV (18%). At the Si and Ge of a channel, its barriers counted from H₂ in the gas were on average 0.33 eV too low (21%), and its energies to free an H atom 0.48 eV too high (18%). Some of the measured barriers count from H₂ dissolved in the oxide, which could move that first error by 0.1 eV (6%) either way. Those are all in Si, SiGe, SiC or SiO₂, and no other material's, passivant's or step's energy was checked. r²SCAN's anharmonic X–H stretches were on average 2.6% from 12 measured ones, some of them on free surfaces. That failed our check, as it did no better between like cases than predicting no change. Against 10 measured levels of dangling bonds at Si and SiC under SiO₂, HSE06 was 0.58 eV off on average (28% of the gap). That failed our check, as it did no better between like cases than predicting no change. On Si its +1/0 levels were on average 0.31 eV too low (28%), and its 0/−1 levels 0.13 eV too high (12%). On SiC those of a C adatom over a second-layer C, which may not be the measured centre, were 2.01 eV too high (62%). Against 46 measured levels of main-group defects in bulk crystals, placed in the middle of such stacks' channels, HSE06 gave a value for 43, and was 0.13 eV off on average (7% of the gap). That missed our marks, but beat predicting no change between like cases. Against 24 measured levels of transition metals placed likewise, HSE06 was 0.18 eV off on average (13% of the gap). That passed our check. Against 9 measured levels in insulators, which are less surely assigned, HSE06 gave a value for 7, and was 0.54 eV off on average (8% of the insulator's calculated gap), mostly too low. That missed our marks, but beat predicting no change between like cases. Against 36 measured valence offsets at insulators, HSE06 was 0.73 eV off on average (36% of their size), mostly too low. That missed our marks, but beat predicting no change between like cases. HSE06's isotropic hyperfine couplings were a median of 22% from 9 measured ones. That missed our marks, but beat predicting no change between like cases."}, {"for": ["W: a vacancy of S, with monolayer WS₂"], "about": "Plane-wave PAW DFT, with waves that fade out about a cutoff of 510 eV and end at 561, the one k-point (¼, ¼, ¼) and 0.01 eV of Gaussian smearing. The meta-GGA r²SCAN and the screened hybrid HSE06 each relaxed all the atoms, at a fixed lattice. In this stack r²SCAN has rVV10 and HSE06 has D3(BJ), and the others have no dispersion. In the model that corrects for periodic images, the sheet has its bulk crystal's permittivities over one layer's spacing, and a further 0.6 Å of vacuum, with smoothed edges, parts it from the insulator on each side. That width was fitted to the far atoms' potentials in 58 charged states of such stacks with glasses, and in five with h-BN. The learned potential PET-MAD proposed the forms. Each defect is in its lowest held charge, and a group such as OH is whole unless a note says otherwise. A layer's band edges are calculated apart, in the same functional on a k-mesh, and lined up by the potential at its inner atoms. They are the bulk material's, and lack a thin layer's confinement, though a monolayer's are those of the lone sheet. A crystal's have r²SCAN's shift from spin–orbit coupling, which nothing else has, and a glass's lie in the tails of its bands. Against 10 measured activation energies of H₂'s reaction with dangling bonds and of the H's loss, with zero-point terms, HSE06 was 0.35 eV off on average (16% of their size). That missed our marks, but beat predicting no change between like cases. The others' mean misses were: HISS 0.36 eV (17%), r²SCAN 0.39 eV (18%). At the Si and Ge of a channel, its barriers counted from H₂ in the gas were on average 0.33 eV too low (21%), and its energies to free an H atom 0.48 eV too high (18%). Some of the measured barriers count from H₂ dissolved in the oxide, which could move that first error by 0.1 eV (6%) either way. Those are all in Si, SiGe, SiC or SiO₂, and no other material's, passivant's or step's energy was checked. r²SCAN's anharmonic X–H stretches were on average 2.6% from 12 measured ones, some of them on free surfaces. That failed our check, as it did no better between like cases than predicting no change. Against 10 measured levels of dangling bonds at Si and SiC under SiO₂, HSE06 was 0.58 eV off on average (28% of the gap). That failed our check, as it did no better between like cases than predicting no change. On Si its +1/0 levels were on average 0.31 eV too low (28%), and its 0/−1 levels 0.13 eV too high (12%). On SiC those of a C adatom over a second-layer C, which may not be the measured centre, were 2.01 eV too high (62%). Against 46 measured levels of main-group defects in bulk crystals, placed in the middle of such stacks' channels, HSE06 gave a value for 43, and was 0.13 eV off on average (7% of the gap). That missed our marks, but beat predicting no change between like cases. Against 24 measured levels of transition metals placed likewise, HSE06 was 0.18 eV off on average (13% of the gap). That passed our check. Against 9 measured levels in insulators, which are less surely assigned, HSE06 gave a value for 7, and was 0.54 eV off on average (8% of the insulator's calculated gap), mostly too low. That missed our marks, but beat predicting no change between like cases. Against 36 measured valence offsets at insulators, HSE06 was 0.73 eV off on average (36% of their size), mostly too low. That missed our marks, but beat predicting no change between like cases. HSE06's isotropic hyperfine couplings were a median of 22% from 9 measured ones. That missed our marks, but beat predicting no change between like cases."}], "members": [{"member": "Mo: a vacancy of S, with monolayer MoS₂", "note": "In HSE06's charge +1 the passivant has left the vacancy's neighbours, and bonds only to O160. That charge's energies and levels are those of the open vacancy with the passivant beside it. In HSE06's charge 0 the passivant has left the vacancy's neighbours, and bonds only to O160. That charge's energies and levels are those of the open vacancy with the passivant beside it. Bare: In r²SCAN charge −1 lies 0.10 eV lower, by its relaxation alone, once the defect has moved to a site nearby, which isn't counted here.", "HSE06": 2.4, "HISS": 2.52, "TASK": 2.36, "r²SCAN": 2.08}, {"member": "W: a vacancy of S, with monolayer WS₂", "note": "In HSE06's charge +1 the passivant has left the vacancy's neighbours, and bonds only to O160. That charge's energies and levels are those of the open vacancy with the passivant beside it. In HSE06's charge 0 the passivant has left the vacancy's neighbours, and bonds only to O160. That charge's energies and levels are those of the open vacancy with the passivant beside it.", "HSE06": 2.28, "HISS": 2.4, "TASK": 2.36, "r²SCAN": 2.0}], "agreement": {"margin": 0.05, "HISS against HSE06": {"on_each_member's_sign": {"agree": 2, "disagree": 0}, "on_each_pair's_order": {"agree": 1, "disagree": 0}, "mean_difference": 0.12, "mean_absolute_difference_as_percent_of_the_mean_size": 5.1, "mean_absolute_difference_in_changes_between_members_as_percent_of_their_mean_size": 0.0}, "TASK against HSE06": {"on_each_member's_sign": {"agree": 2, "disagree": 0}, "on_each_pair's_order": {"agree": 0, "disagree": 0, "too_close_to_tell": 1}, "mean_difference": 0.02, "mean_absolute_difference_as_percent_of_the_mean_size": 2.6, "mean_absolute_difference_in_changes_between_members_as_percent_of_their_mean_size": 100.0}, "r²SCAN against HSE06": {"on_each_member's_sign": {"agree": 2, "disagree": 0}, "on_each_pair's_order": {"agree": 1, "disagree": 0}, "mean_difference": -0.3, "mean_absolute_difference_as_percent_of_the_mean_size": 12.8, "mean_absolute_difference_in_changes_between_members_as_percent_of_their_mean_size": 33.3}}}]}